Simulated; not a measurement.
{"formula": "La2Se5", "space_group": "Cmcm", "property": "relaxed structure and formation energy", "method": {"name": "r²SCAN+rVV10", "program": "dft", "known_error": "On layered crystals in our tests, it missed measured formation enthalpies by 0.08 eV per atom and volumes by 1.9% on average. Its competing phases and elements may have used any of our builds. Put on one zero, their energies agreed within 0.13 meV per atom in nine of ten, but about one magnetic run in fifty ended in another state."}, "notes": ["A learned potential took the relaxation's first steps, and DFT finished it. No distortion of lower symmetry was looked for, except any that an order of spins or orbitals brings, so the crystal may be unstable against one.", "The hull is built from a list of measured and predicted phases of these elements, in the same method. Most of those were relaxed by a learned potential and then loosely by DFT, which in a few left the potential's cell as it was.", "The states at the Fermi level are averaged over about 0.1 eV.", "A label such as La1 counts that element's sites, in the structure's order.", "The formation energy is relative to double hcp La and trigonal Se.", "Our list of phases has no other structure of this formula, so none was compared."], "structure": {"cell": {"a": 4.088, "b": 42.521, "c": 4.114}, "sites": [["La", "4c", 0, 0.0985, 0.25], ["La", "4c", 0, 0.3077, 0.25], ["Se", "4c", 0, 0.1737, 0.25], ["Se", "4c", 0, 0.3806, 0.25], ["Se", "4c", 0, 0.5412, 0.25], ["Se", "4c", 0, 0.75, 0.25], ["Se", "4c", 0, 0.9587, 0.25]], "relaxed_in": "r²SCAN+rVV10", "before_relaxation": {"source": "a guess, made by putting other elements into another crystal's structure, and relaxing or resizing it with learned potentials", "space_group": "Cmcm", "cell": {"a": 4.118, "b": 43.522, "c": 4.119}, "sites": [["La", "4c", 0, 0.1007, 0.25], ["La", "4c", 0, 0.3066, 0.25], ["Se", "4c", 0, 0.1755, 0.25], ["Se", "4c", 0, 0.3784, 0.25], ["Se", "4c", 0, 0.5444, 0.25], ["Se", "4c", 0, 0.75, 0.25], ["Se", "4c", 0, 0.9557, 0.25]]}}, "values": {"formation_energy_eV_per_atom": -1.684, "energy_above_hull_meV_per_atom": 67, "cohesive_energy_eV_per_atom": 4.82, "band_gap_eV": 0.0, "states_at_fermi_level_per_eV_per_atom": 0.16, "unenhanced_sommerfeld_coefficient_mJ_per_K2_per_mol_of_atoms": 0.37, "density_g_per_cm3": 6.25, "volume_Å3_per_atom": 25.54, "magnetic_order": "none", "dimensions_of_bonding": 2, "is_polar": false, "nearest_neighbours_Å": {"Se–Se": 2.9, "La–Se": 3.01}, "neighbours": {"La1 and La2": "9 Se at 3.01 to 3.20 Å", "Se1 and Se2": "5 La at 3.01 to 3.20 Å", "Se3 and Se5": "4 Se at 2.90 Å and 2 La at 3.18 to 3.19 Å", "Se4": "4 Se at 2.90 Å and 4 La (2 at 3.19 and 2 at 3.20 Å)"}, "lowest_mixture_of_other_formulas": [{"formula": "LaSe2", "space_group": "P2_1/c", "share_of_atoms": 0.857, "formation_energy_eV_per_atom": -2.043, "structure_is_from": "the Materials Project"}, {"formula": "Se", "share_of_atoms": 0.143}], "energy_above_that_mixture_meV_per_atom": 67}, "notes_on_the_results": {"notes": ["Through its 9 Se, La1 shares faces with 4 La, edges with 4 La, and corners with 4 La. Through its 9 Se, La2 shares faces with 4 La, edges with 8 La, and corners with 4 La.", "The strongest bonds, judged by their lengths, form layers, and the shortest contact between those is Se–Se at 4.06 Å.", "No lower state came from starting with parallel spins."]}, "run_times": {"relaxation_and_ground_state": ["The learned potential PET-MAD, first guess at the structure, which DFT may not use (14 atoms): 12 s on 4 vCPUs (AMD EPYC).", "r²SCAN+rVV10 single point, 3 runs (14 atoms, spin-polarised): from 8 s (60 k-points) to 14 s (90 k-points, light settings) on 16 vCPUs, summing to 31 s.", "r²SCAN+rVV10 single point (14 atoms, 90 k-points, light settings): 11 s on 4 vCPUs (Intel Xeon).", "r²SCAN+rVV10 relaxation, 2 runs (14 atoms): 49 s (135 k-points, 8 steps) and 61 s (280 k-points, 5 steps) on 16 vCPUs (Intel Xeon).", "r²SCAN+rVV10 single point with band energies (14 atoms, 160 k-points, bands at 179 k-points): 37 s on 16 vCPUs (Intel Xeon).", "Together these used 49 vCPU-minutes."]}}